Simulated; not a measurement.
{"formula": "BiCuO2", "space_group": "Immm", "property": "band gap", "method": {"name": "HSE06, without phonons or spin–orbit coupling, but for the values that name the coupling", "program": "dft", "known_error": "In our tests on 80 compounds of Cu or Ag, HSE06 missed the measured gap by 0.35 eV on average, and was usually too narrow."}, "notes": ["HSE06's band edges were sought on its k-mesh, at points where the ground state's bands lie at or near their edges, and where its own levels pointed to a narrower gap. So a place that symmetry doesn't fix is usually taken from those bands, and is only rough.", "The change that spin–orbit coupling makes to the gap is from HSE06 made self-consistent with it.", "Coordinates of k are in the reciprocal axes of the conventional cell.", "The remaining notes are on the crystal's structure and ground state.", "r²SCAN binds monovalent Cu in oxides too weakly against divalent Cu and the metal, by about 0.1 eV for each Cu atom in our test against measurement. So it makes Cu₂O unstable against CuO and Cu, though the real one is stable."], "caution": "The crystal's structure or ground state is in some doubt; see the notes after the results.", "values": {"band_gap_eV": 1.64, "gap_type": "indirect", "valence_top_at": "zone-boundary point k = (0.5, 0, 0.5)", "conduction_bottom_at": "near k = (0.43, 0, 1)", "least_direct_gap_eV": 1.7, "least_direct_gap_at": "near k = (0.43, 0, 1)", "band_gap_with_spin_orbit_eV": 1.56, "least_direct_gap_with_spin_orbit_eV": 1.62}, "structure": {"cell": {"a": 3.999, "b": 5.915, "c": 11.15}, "sites": [["Bi", "4i", 0, 0, 0.3053], ["Cu", "4g", 0, 0.2204, 0], ["O", "8l", 0, 0.2518, 0.162]], "relaxed_in": "r²SCAN", "starting_structure": "a calculated one from the Alexandria database"}, "ground_state": {"method": "r²SCAN", "program": "dft", "energy_above_hull_meV_per_atom": 95, "band_gap_eV": 0.85, "band_gap_with_spin_orbit_eV": 0.78, "magnetic_order": "none"}, "notes_on_the_results": {"notes": ["The coupling changes the ground state's gap, and its direct gaps on average, by so little that the bands are taken not to be inverted by it.", "The remaining notes are on the crystal's structure and ground state.", "Another structure of this formula, one from the Materials Project in space group P2_1/m, lies 46 meV per atom below the crystal."]}, "run_times": {"this_property": ["HSE06 single point with band energies (8 atoms, 135 k-points, bands at 5 k-points): 24 s on 16 vCPUs (AMD EPYC).", "HSE06+SOC single point with band energies (8 atoms, 135 k-points, bands at 2 k-points): 3.1 min on 16 vCPUs (AMD EPYC).", "Together these used 56 vCPU-minutes."]}}